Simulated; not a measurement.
{"formula": "Mg5AgAl", "space_group": "C2/c", "property": "orbital make-up of the electronic states", "method": {"name": "r²SCAN, with Löwdin's projections of the states", "program": "our DFT code", "known_error": "In our tests on 61 crystals, our DFT code and VASP agreed within 0.05 eV on a centre and 1 point on a share nine times in ten, but another choice of orbitals often changes a share by 10 to 60% of itself, and typically moves a centre by 0.1 eV, or by 0.3 for an early metal's d and 0.7 for a metal's p."}, "notes": ["Our DFT code projects the states on free atoms' orbitals, made orthogonal by Löwdin's method, and our own script averages over energy, so counts and shares are approximate.", "A shell's centre is the mean energy of the middle 80% of its filled states, over all its element's atoms, and its marks are the means around their 10% and 90% points. Its count includes its share of the bonds, so a formally empty shell has one too.", "Energies are from the Fermi level, and states are counted down to −12 eV, or −17 for Al 3p. A shell may have gaps between its marks, so its centre is a mean and needn't be a level. Weight in a distant band can pull a mark far out, and the centre too.", "Densities of states are of both spins, and are converged to about 5%, except beside narrow peaks and in dips. Those at the Fermi level are averaged over about 0.1 eV, so beside a steep edge they take in its tail."], "caution": "Some of these results are doubtful; see the notes after them.", "values": {"filled_shells": {"Ag 4d": {"electrons_per_atom": 9.9, "centre_eV": -5.65, "lower_mark_eV": -6.4, "upper_mark_eV": -4.7}, "Al 3p": {"electrons_per_atom": 3.3, "centre_eV": -2.75, "lower_mark_eV": -5.7, "upper_mark_eV": -0.7}}, "states_at_the_fermi_level_per_eV_per_atom": 0.37, "mean_states_per_eV_per_atom_in_ranges_from_the_fermi_level": {"−1.5 to 0 eV": 0.34, "−0.3 to 0 eV": 0.3, "0 to 0.3 eV": 0.36, "0 to 1.5 eV": 0.37}, "shares_at_the_fermi_level_percent": {"Al 3p": 16, "Ag 4d": 2, "the rest": 82}, "states_at_the_fermi_level_per_eV_per_atom_of_its_element": {"Ag 4d": 0.039, "Al 3p": 0.42}}, "structure": {"cell": {"a": 10.324, "b": 10.531, "c": 5.516, "beta": 105.29}, "sites": [["Mg", "4e", 0, 0.2752, 0.25], ["Mg", "8f", 0.145, 0.1918, 0.8152], ["Mg", "8f", 0.251, 0.4218, 0.6098], ["Ag", "4a", 0, 0, 0], ["Al", "4e", 0, 0.5589, 0.25]], "relaxed_in": "r²SCAN", "starting_structure": "a calculated one from the Alexandria database"}, "ground_state": {"method": "r²SCAN", "program": "our DFT code", "energy_above_hull_meV_per_atom": 70, "magnetic_order": "none"}, "notes_on_the_results": {"notes": ["Within 1.5 eV of the Fermi level the density of states, per eV and atom and averaged over about 0.1 eV, is highest (0.41) at +0.95 eV. Within 1.5 eV of the Fermi level it is lowest (0.28) at −0.20 eV.", "The rest of the states lies in shells that aren't named, such as most elements' outer s, or in no orbital, as between the atoms. At the Fermi level it is so large that the named shells are a poor description. Most metals' empty p shells aren't projected on, so their neighbours' counts and shares take in part of that weight."]}, "run_times": {"this_property": ["Our DFT code, r²SCAN single point with density of states (14 atoms, 175 k-points, 1,053-point k-mesh for the density of states): 35 s on 16 vCPUs (AMD EPYC)."]}}